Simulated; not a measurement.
{"formula": "Ba3La3MgSe8", "space_group": "R-3m", "property": "plasma frequency and Fermi velocity", "method": {"name": "r²SCAN+rVV10", "program": "The DFT code and BoltzTraP2 26.3.1", "known_error": "In our tests on 28 metals, its plasma frequencies missed the measured ones by 13% in the median and were mostly too high, most of all in the magnets Fe and FeSn, at 1.7 and 2.6 times the measured."}, "notes": ["BoltzTraP2 interpolated the bands from 146 irreducible k-points. The sums over the Fermi surface are at 300 K, without spin–orbit coupling. The plasma frequency is Drude's, unscreened. All electrons are taken to have one mean free path λ, which isn't calculated. Correlations that make electrons heavier are left out."], "structure": {"cell": {"a": 8.681, "c": 22.476}, "sites": [["Ba", "9d", 0.5, 0, 0.5], ["La", "9e", 0.5, 0, 0], ["Mg", "3a", 0, 0, 0], ["Se", "6c", 0, 0, 0.257], ["Se", "18h", 0.1589, 0.8411, 0.0709]], "relaxed_in": "r²SCAN+rVV10", "starting_structure": "a calculated one from the Alexandria database"}, "values": {"plasma_frequency_eV": 2.03, "rms_fermi_velocity_1e5_m_per_s": 4.38, "resistivity_times_mean_free_path_1e-16_ohm_m2": 52.3, "lowest_plasma_frequency_eV": 2.02, "highest_plasma_frequency_eV": 2.06, "resistivity_times_mean_free_path_along_best_axis_1e-16_ohm_m2": 50.6, "resistivity_times_mean_free_path_along_worst_axis_1e-16_ohm_m2": 53.2}, "ground_state": {"method": "r²SCAN+rVV10", "program": "dft", "energy_above_hull_meV_per_atom": 91, "magnetic_order": "none"}, "notes_on_the_results": {"notes": ["The plasma frequency is 2.02 eV in the ab plane and 2.06 along c, with a root mean square of 2.03. On their own k-mesh, these sums have 0.27 states per eV and atom at the Fermi level.", "The resistivity times λ is 53.2 × 10⁻¹⁶ Ω m² in the ab plane and 50.6 along c, with a harmonic mean of 52.3.", "The remaining notes are on the crystal's structure and ground state.", "The ground state's Fermi level lies about 0.5 eV above a gap of about 1.7 eV, with 1 electron between them for every 15 atoms."]}, "run_times": {"this_property": ["r²SCAN+rVV10 single point with band energies, 5 runs (15 atoms, 98 k-points): from 25 s (bands at 49 k-points) to 2.4 min (bands at 320 k-points) on 16 vCPUs (Intel Xeon), summing to 6.0 min.", "BoltzTraP2, band interpolation and Boltzmann transport, 3 runs (15 atoms, 3 bands): from 2 s (28 irreducible k-points) to 2 s (146 irreducible k-points) on 4 vCPUs (AMD EPYC), summing to 6 s.", "Together these used 97 vCPU-minutes."]}}